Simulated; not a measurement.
{"formula": "Cs2RbPuCl6", "space_group": "P2_1/c", "property": "Bader charges", "method": {"name": "r²SCAN+U (U = 1 eV on Pu), with Bader's analysis of the density", "program": "our DFT code", "known_error": "In our tests on over 100 crystals, our DFT code's and VASP's mean charges of an element differed by 0.01 e in the median, and by about 0.3 e at most, in perchlorates, where our DFT code's match a calculation with all the electrons."}, "notes": ["A Bader charge is not an oxidation state: in a salt it's usually smaller, and in an alloy it also counts how the atoms share the space.", "Our own script averages the atoms' charges, and gives any maximum of the density on a bond between two like atoms of a non-metal or metalloid to those atoms.", "The values leave out spin–orbit coupling.", "The remaining notes are on the crystal's structure and ground state.", "With spin–orbit coupling a gap in r²SCAN+U is usually too narrow, so it needn't be nearer the real one than the gap without.", "r²SCAN+U can choose the wrong magnetic order, or give one to a crystal that really has none."], "caution": "The crystal's structure or ground state is in some doubt; see the notes after the results.", "values": {"mean_charges_e": {"Cs": 0.89, "Rb": 0.87, "Pu": 2.06, "Cl": -0.78}, "mean_basin_volumes_Å3": {"Cs": 41.0, "Rb": 28.3, "Pu": 20.4, "Cl": 38.2}}, "structure": {"cell": {"a": 7.933, "b": 8.365, "c": 13.967, "beta": 125.22}, "sites": [["Cs", "4e", 0.2703, 0.0638, 0.7491], ["Rb", "2a", 0, 0, 0], ["Pu", "2d", 0.5, 0, 0.5], ["Cl", "4e", 0.1789, 0.0313, 0.2708], ["Cl", "4e", 0.2635, 0.682, 0.0443], ["Cl", "4e", 0.3752, 0.2281, 0.0512]], "relaxed_in": "r²SCAN+U (U = 1 eV on Pu)", "starting_structure": "a calculated one from the Alexandria database"}, "ground_state": {"method": "r²SCAN+U", "program": "our DFT code", "energy_above_hull_meV_per_atom": 8, "magnetic_order": "ferromagnetic", "kind_of_order_is_decided_in_this_method": false}, "notes_on_the_results": {"notes": ["The basins leave out 5% of the cell, where the density is under 0.001 electrons per bohr³.", "The remaining notes are on the crystal's structure and ground state.", "Learned potentials relaxed some other structures of this formula and put them higher, and DFT didn't calculate them, so one may still be lower.", "The ground state's moments on plutonium are the spins alone, without the orbital moments that spin–orbit coupling brings. The real moments on plutonium, and their order, may be quite different, or they may vanish.", "The magnetic order is undecided, since the lowest states are too close to rank with confidence. The spins lie 7.9 Å or more apart and hardly couple, so they would be paramagnetic at all but the lowest temperatures."]}, "run_times": {"this_property": ["Our DFT code, r²SCAN+U single point with Bader charges (20 atoms, 60 k-points, spin-polarised): 87 s on 16 vCPUs (Intel Xeon)."]}}